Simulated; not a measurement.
{"formula": "Mg2ZnGa8", "space_group": "P4/mmm", "property": "relaxed structure and formation energy", "method": {"name": "r²SCAN", "program": "dft", "known_error": "On alloys and other crystals with few anions or none in our tests, it missed measured formation enthalpies by 0.05 eV per atom and volumes by 1.5% on average. Its competing phases and elements may have used any of our builds. Put on one zero, their energies agreed within 0.13 meV per atom in nine of ten, but about one magnetic run in fifty ended in another state."}, "notes": ["A learned potential took the relaxation's first steps, and DFT finished it. No distortion of lower symmetry was looked for, except any that an order of spins or orbitals brings, so the crystal may be unstable against one.", "The hull is built from a list of measured and predicted phases of these elements, in the same method. Most of those were relaxed by a learned potential and then loosely by DFT, which in a few left the potential's cell as it was.", "The states at the Fermi level are averaged over about 0.1 eV.", "A label such as Ga1 counts that element's sites, in the structure's order.", "The formation energy is relative to hcp Mg, hcp Zn and α-Ga.", "Our list of phases has no other structure of this formula, so none was compared."], "structure": {"cell": {"a": 4.108, "c": 11.67}, "sites": [["Mg", "2g", 0, 0, 0.3243], ["Zn", "1a", 0, 0, 0], ["Ga", "2e", 0, 0.5, 0.5], ["Ga", "2h", 0.5, 0.5, 0.3123], ["Ga", "4i", 0, 0.5, 0.1415]], "relaxed_in": "r²SCAN", "before_relaxation": {"source": "a calculated one from the Alexandria database", "space_group": "P4/mmm", "cell": {"a": 4.21, "c": 11.779}, "sites": [["Mg", "2g", 0, 0, 0.3273], ["Zn", "1a", 0, 0, 0], ["Ga", "2e", 0, 0.5, 0.5], ["Ga", "2h", 0.5, 0.5, 0.3176], ["Ga", "4i", 0, 0.5, 0.1448]]}}, "values": {"formation_energy_eV_per_atom": 0.003, "energy_above_hull_meV_per_atom": 91, "cohesive_energy_eV_per_atom": 2.51, "band_gap_eV": 0.0, "states_at_fermi_level_per_eV_per_atom": 0.32, "unenhanced_sommerfeld_coefficient_mJ_per_K2_per_mol_of_atoms": 0.76, "density_g_per_cm3": 5.66, "volume_Å3_per_atom": 17.9, "magnetic_order": "none", "dimensions_of_bonding": 3, "is_polar": false, "nearest_neighbours_Å": {"Zn–Ga": 2.64, "Ga–Ga": 2.86, "Mg–Ga": 2.9}, "neighbours": {"Mg": "12 Ga (4 at 2.90, 4 at 2.91 and 4 at 2.96 Å) [cuboctahedron]", "Zn": "8 Ga at 2.64 Å [cube]", "Ga1": "4 Mg at 2.90 Å and 8 Ga (4 at 2.90 and 4 at 3.00 Å) [cuboctahedron]", "Ga2": "8 Ga (4 at 2.86 and 4 at 3.00 Å) and 4 Mg at 2.91 Å [cuboctahedron]", "Ga3": "2 Zn at 2.64 Å, 7 Ga (2 at 2.86, 4 at 2.90 and 1 at 3.30 Å) and 2 Mg at 2.96 Å"}, "shortest_distances_of_other_pairs_Å": {"Mg–Zn": 3.78}, "lowest_mixture_of_other_formulas": [{"formula": "Mg2Ga5", "space_group": "I4/mmm", "share_of_atoms": 0.579, "formation_energy_eV_per_atom": -0.137, "structure_is_from": "the Materials Project"}, {"formula": "Ga", "share_of_atoms": 0.314}, {"formula": "Mg2Zn11", "space_group": "Pm-3", "share_of_atoms": 0.107, "formation_energy_eV_per_atom": -0.084, "structure_is_from": "the Materials Project"}], "energy_above_that_mixture_meV_per_atom": 91}, "notes_on_the_results": {"notes": ["No moments survive from a start with parallel spins."]}, "run_times": {"relaxation_and_ground_state": ["The learned potential PET-MAD, first guess at the structure, which DFT may not use (11 atoms): 13 s on 4 vCPUs (AMD EPYC).", "r²SCAN single point, 4 runs (11 atoms): from 9 s (243 k-points, light settings) to 18 s (243 k-points, spin-polarised, light settings) on 4 vCPUs (AMD EPYC), summing to 49 s.", "r²SCAN relaxation (11 atoms, 196 k-points, 6 steps): 10 s on 16 vCPUs (AMD EPYC).", "r²SCAN single point with band energies (11 atoms, 256 k-points, bands at 115 k-points): 9 s on 16 vCPUs (AMD EPYC).", "Together these used 9.2 vCPU-minutes."]}}